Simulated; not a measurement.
{"formula": "Ba2RhNbO6", "space_group": "Fm-3m", "property": "refractive index and optical absorption", "method": {"name": "r²SCAN by independent particles, moved to HSE06's gap, without excitons, local fields, phonons or spin–orbit coupling", "program": "dft"}, "notes": ["If this gap lies between the filled and the empty d levels of Rh, excitations within that shell can absorb light far below it.", "The onsets share the error of HSE06's gap. In our tests on 13 compounds of Ru, Rh or Os without moments, to which it gave under 2.3 eV, HSE06's gap was always wider than the measured one, by 0.35 eV on average.", "The remaining notes are on the crystal's structure and ground state.", "In our tests on compounds of Rh, Ir, Pd, Pt or Au with oxygen or a halogen, the gap in r²SCAN was typically 30 to 50% narrower than HSE06's, which may itself be too wide."], "caution": "Some of these results are doubtful; see the notes after them.", "values": {"refractive_index_at_long_wavelengths": 2.35, "electronic_permittivity": 5.52, "refractive_index_at_589_nm": 2.44, "abbe_number": 19, "onset_of_direct_absorption_at_1_per_μm_eV": 3.35, "onset_above_band_gap_eV": 0.53, "onset_of_direct_absorption_at_10_per_μm_eV": 4.25, "direct_absorption_at_589_nm_per_μm": 0, "efficiency_of_an_ideal_solar_cell_0.5_μm_thick_by_direct_absorption_percent": 2.8}, "structure": {"cell": {"a": 8.098}, "sites": [["Ba", "8c", 0.25, 0.25, 0.25], ["Rh", "4a", 0, 0, 0], ["Nb", "4b", 0.5, 0.5, 0.5], ["O", "24e", 0.254, 0, 0]], "relaxed_in": "r²SCAN", "starting_structure": "a calculated one from the Alexandria database"}, "ground_state": {"method": "r²SCAN", "program": "dft", "energy_above_hull_meV_per_atom": 12, "magnetic_order": "none"}, "notes_on_the_results": {"notes": ["The shift to HSE06's gap, of 1.46 eV, is probably set by d or f levels. It would then be false for the other transitions, and this spectrum far from the real one.", "Every transition is moved up by 1.46 eV, which makes the least direct gap 2.83 eV, as in HSE06. That is also its band gap, to within 0.02 eV.", "The transition across r²SCAN's least direct gap, at X, is forbidden or nearly so: its Kane energy 2|p|²/m is under 0.01 eV. The first transition at that point whose mean Kane energy is 1 eV or more lies 2.23 eV higher.", "Direct absorption that is under 1 per μm, but can still matter in a thick piece, begins at the least direct gap of 2.83 eV.", "Up to 10 eV, the mean ε₂, smoothed, has peaks of 1.3 at 4.3 eV, 13 at 4.9 eV and 11 at 6.8 eV.", "Sunlight (AM1.5G) offers 2.9 mA/cm² above the band gap of 2.83 eV, of which a film 500 nm thick on a mirror, with no reflection at its front, absorbs 1.2. With only the radiative loss of a perfect absorber with that gap, a film's efficiency would be 2.8%. That is as uncertain as the absorption near the edge.", "The shift exceeds the gap that it corrects, so the strength of the absorption near the edge is uncertain.", "Spin–orbit coupling, which is left out, narrows the band gap by 0.06 eV, and may move the onsets by as much.", "The remaining notes are on the crystal's structure and ground state.", "The crystal lies 12 meV per atom above another structure of this formula, one built by analogy with a form of Ba₂CrNbO₆, in space group P6_3/mmc."], "on_the_method": {"known_error": "In our test on pyrite, in which so large a shift was set by d levels, this method put the edge of absorption over 1 eV too high."}}, "run_times": {"this_property": ["HSE06 single point with band energies (10 atoms, 5×5×5 k-mesh, bands at 3 k-points): 27 s on 16 vCPUs (AMD EPYC).", "r²SCAN single point with independent-particle optics, 2 runs (10 atoms, 5×5×5 k-mesh): 6 s (1 k-point for the optics, 34 empty bands) and 62 s (50 empty bands) on 4 vCPUs (AMD EPYC).", "Together these used 12 vCPU-minutes."]}}